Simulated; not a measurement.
{"formula": "Ti1.5Zr0.5InN", "space_group": "P6_3/mmc", "property": "random alloy", "of": {"alloy": "(Ti1-xZrx)2InN", "x": 0.25}, "method": {"name": "r²SCAN on a special quasirandom cell of 64 atoms, at 0 K and without the entropy of mixing", "program": "The DFT code, and icet 4.0 for the arrangement", "known_error": "We have no test on such alloys, and in our tests on eight alloys of two metals, the mixing energy missed the measured or fitted one by 17 meV per atom on average, and by 48 in Cu–Au."}, "notes": ["Neither end member was found to have moments, and the cell was calculated without spin.", "The distances are means over each shared site's 3 nearest atoms."], "structure": {"cell": {"a": 3.129, "c": 14.293}, "sites": [[{"Ti": 0.75, "Zr": 0.25}, "4f", "1/3", "2/3", 0.5804], ["In", "2c", "1/3", "2/3", 0.25], ["N", "2a", 0, 0, 0]], "relaxed_in": "r²SCAN", "starting_structure": "one between the relaxed Ti2InN and Zr2InN, both begun in the structure of Ti2InN, which is a calculated one from the Materials Project"}, "values": {"mixing_energy_meV_per_atom": 27.5, "interaction_parameter_eV_per_shared_site": 0.293, "formation_energy_eV_per_atom": -1.186, "density_g_per_cm3": 6.75, "volume_Å3_per_atom": 15.15, "volume_above_vegards_law_percent": 0.6, "mean_nearest_neighbour_distances_Å": {"Ti–N": 2.11, "Zr–N": 2.23}}, "ground_state": {"method": "r²SCAN", "program": "dft", "energy_above_hull_meV_per_atom": 28}, "notes_on_the_results": {"notes": ["The mixing energy takes the end members on the cell's own k-points, and would be 27.6 meV per atom with them on their usual meshes. In our tests on small cells of metals, the k-points left errors of up to 4 meV per atom in the mixing energy.", "The structure is the supercell's average, in Ti2InN's symmetry, and the atoms lie up to 0.14 Å from its sites. A learned potential took the relaxation's first steps, and DFT finished it.", "The formation energy is relative to ω-Ti (lower in r²SCAN than its usual form), ω-Zr (lower in r²SCAN than its usual form), tetragonal In and N₂ molecules."]}, "run_times": {"this_property": ["r²SCAN single point, 11 runs: from 5 s (8 atoms, 432 k-points, light settings) to 16 s (16 atoms, 216 k-points, spin-polarised, light settings) on 4 vCPUs, summing to 1.9 min.", "r²SCAN single point (8 atoms, 864 k-points): 25 s on 16 vCPUs (AMD EPYC).", "r²SCAN relaxation, 2 runs (8 atoms): 26 s (432 k-points, 7 steps) and 53 s (1,024 k-points, 5 steps) on 4 vCPUs (Intel Xeon Platinum 8259CL).", "r²SCAN single point with band energies (8 atoms, 507 k-points, bands at 164 k-points): 13 s on 4 vCPUs (Intel Xeon 6975P-C).", "The learned potential PET-MAD, first guess at the structure, which DFT may not use (8 atoms): 10 s on 4 vCPUs (AMD EPYC).", "r²SCAN single point, 5 runs (8 atoms): from 8 s (363 k-points, light settings) to 17 s (900 k-points) on 4 vCPUs (Intel Xeon), summing to 60 s.", "r²SCAN single point, 2 runs: 40 s (8 atoms, 864 k-points) and 5.2 min (64 atoms, 108 k-points) on 16 vCPUs (Intel Xeon).", "r²SCAN relaxation (8 atoms, 363 k-points, 6 steps): 21 s on 4 vCPUs (Intel Xeon).", "r²SCAN relaxation, 2 runs (4 steps): 8 s (8 atoms, 900 k-points) and 3.0 min (64 atoms, 50 k-points) on 16 vCPUs (Intel Xeon).", "r²SCAN single point with band energies (8 atoms, 432 k-points, bands at 150 k-points): 19 s on 4 vCPUs (Intel Xeon).", "The learned potential PET-MAD, relaxations of the shaken end members, with the choice of their supercell, 2 runs: 32 s (64 atoms) and 50 s (120 atoms) on 4 vCPUs (AMD EPYC).", "HSE06 single point with band energies, 2 runs (8 atoms, bands at 7 k-points): 28 s (162 k-points) and 31 s (128 k-points) on 16 vCPUs (Intel Xeon).", "icet and the learned potential PET-MAD, search for a special quasirandom structure, and its relaxation to start DFT from (64 atoms): 35 s on 4 vCPUs (AMD EPYC).", "Together these used 3.3 vCPU-hours.", "Its runs, timed or not, include those on its pure end members."]}}